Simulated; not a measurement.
{"formula": "S4I2O15", "space_group": "P1", "property": "electronic permittivity and Born charges", "method": {"name": "HSE06 perturbation theory, with the ions held, on the structure from r²SCAN+rVV10", "program": "dft", "known_error": "In our tests of HSE06 on 19 crystals without moments, the electronic permittivity was typically 2% from the measured one, and at worst 35% too low."}, "notes": ["The indices and the reflectance, at normal incidence, hold well below the gap and above the vibrations, and the polarisability is by Clausius and Mossotti's relation. A single permittivity is a mean over directions, and the single index and the reflectance follow from the mean electronic permittivity. The principal indices are listed lowest first, and the birefringence is their spread.", "Tensors have x along a and y in the plane of a and b, and a Born tensor is that of the atom at its site's listed position, with a row for each direction of the field. An element's sites are numbered in the structure's order.", "The structure's stability wasn't tested in HSE06.", "The values leave out spin–orbit coupling.", "The remaining notes are on the crystal's structure and ground state.", "The gap in r²SCAN+rVV10 is typically 20 to 30% too narrow, by our tests."], "structure": {"cell": {"a": 5.309, "b": 6.693, "c": 8.983, "alpha": 96.04, "beta": 94.38, "gamma": 109.51}, "sites": [["S", "1a", 0, 0, 0], ["S", "1a", 0.162, 0.5359, 0.6264], ["S", "1a", 0.5729, 0.0429, 0.402], ["S", "1a", 0.815, 0.558, 0.046], ["I", "1a", 0.2999, 0.0287, 0.7165], ["I", "1a", 0.4944, 0.5532, 0.3293], ["O", "1a", 0.0551, 0.0684, 0.1579], ["O", "1a", 0.0734, 0.5507, 0.0235], ["O", "1a", 0.1487, 0.5391, 0.4578], ["O", "1a", 0.2467, 0.9646, 0.9402], ["O", "1a", 0.2985, 0.3954, 0.6731], ["O", "1a", 0.3236, 0.0275, 0.4791], ["O", "1a", 0.3864, 0.7648, 0.696], ["O", "1a", 0.4686, 0.8293, 0.2814], ["O", "1a", 0.5711, 0.3879, -0.0082], ["O", "1a", 0.6168, 0.2099, 0.3071], ["O", "1a", 0.7731, 0.7573, 0.9732], ["O", "1a", 0.7922, 0.0402, 0.5029], ["O", "1a", 0.8282, 0.6293, 0.2189], ["O", "1a", 0.8826, 0.1057, 0.9005], ["O", "1a", 0.9072, 0.5212, 0.674]], "relaxed_in": "r²SCAN+rVV10", "starting_structure": "a calculated one from the Materials Project"}, "values": {"electronic_permittivity": 3.06, "refractive_index": 1.75, "principal_refractive_indices": [1.544, 1.829, 1.858], "birefringence": 0.314, "reflectance_below_the_gap": 0.074, "electronic_polarisability_Å3_per_formula_unit": 28.9, "electronic_permittivity_tensor": [[2.83, -0.21, -0.48], [-0.21, 3.27, -0.15], [-0.48, -0.15, 3.08]], "born_charges_e": [{"site": "S1", "mean": 3.68, "tensor": [[3.69, 0.05, -0.29], [0.85, 3.66, 0], [-2.12, -0.58, 3.69]]}, {"site": "S2", "mean": 3.8, "tensor": [[2.58, -0.58, -1.53], [-0.04, 4.57, 0.11], [0.56, 0.01, 4.26]]}, {"site": "S3", "mean": 4.05, "tensor": [[3.54, -0.79, -0.3], [0.53, 5.04, 0.33], [-1.66, -0.24, 3.57]]}, {"site": "S4", "mean": 3.77, "tensor": [[2.75, 0.18, -1.85], [-0.3, 3.78, -0.79], [0.36, -0.1, 4.77]]}, {"site": "I1", "mean": 3.73, "tensor": [[2.33, -0.5, -1.46], [-0.86, 3.74, -0.79], [-0.82, -0.65, 5.11]]}, {"site": "I2", "mean": 3.56, "tensor": [[4.21, -0.49, -1.39], [-0.76, 3.69, -0.36], [-2.24, -0.38, 2.8]]}, {"site": "O1", "mean": -1.2, "tensor": [[-0.84, -0.02, 0.12], [-0.15, -0.94, -0.27], [0.32, -0.11, -1.83]]}, {"site": "O2", "mean": -1.18, "tensor": [[-1.54, 0.01, 0.42], [0.16, -0.84, 0.11], [0.1, 0.04, -1.16]]}, {"site": "O3", "mean": -1.77, "tensor": [[-1.6, -0.11, 1.48], [-0.15, -0.9, 0.3], [0.87, 0.27, -2.8]]}, {"site": "O4", "mean": -1.78, "tensor": [[-1.93, -0.16, 1.1], [-0.43, -0.79, 0.48], [1.77, 0.53, -2.61]]}, {"site": "O5", "mean": -1.73, "tensor": [[-1.33, 0.94, -0.09], [1.31, -2.88, 0.53], [-0.38, 0.41, -0.98]]}, {"site": "O6", "mean": -1.85, "tensor": [[-1.85, -0.06, 1.15], [-0.25, -0.96, 0.38], [1.72, 0.32, -2.74]]}, {"site": "O7", "mean": -1.47, "tensor": [[-0.64, 0.59, 0.42], [-0.12, -2.72, -0.72], [-0.07, -0.66, -1.06]]}, {"site": "O8", "mean": -1.6, "tensor": [[-0.91, 0.93, 0.36], [0.35, -2.79, -0.92], [0.37, -0.7, -1.1]]}, {"site": "O9", "mean": -1.18, "tensor": [[-0.93, -0.28, 0.14], [-0.43, -1.39, -0.23], [-0.3, -0.37, -1.22]]}, {"site": "O10", "mean": -1.86, "tensor": [[-1.08, 0.83, -0.14], [0.61, -3.33, 0.79], [0.17, 0.65, -1.17]]}, {"site": "O11", "mean": -1.64, "tensor": [[-0.85, -0.49, 0.18], [-0.04, -2.95, 0.38], [0.05, 1.03, -1.11]]}, {"site": "O12", "mean": -1.15, "tensor": [[-1.37, 0.11, -0.42], [-0.13, -1.08, -0.09], [-0.06, 0.01, -1.0]]}, {"site": "O13", "mean": -1.8, "tensor": [[-1.56, -0.32, 1.72], [-0.17, -0.8, 0.39], [1.09, 0.2, -3.05]]}, {"site": "O14", "mean": -1.18, "tensor": [[-1.23, 0.23, -0.16], [0.22, -1.07, 0.32], [0.07, 0.29, -1.23]]}, {"site": "O15", "mean": -1.21, "tensor": [[-1.46, -0.07, 0.55], [-0.19, -1.04, 0.04], [0.2, 0.02, -1.13]]}]}, "ground_state": {"method": "r²SCAN+rVV10", "program": "dft", "energy_above_hull_meV_per_atom": 0, "magnetic_order": "none"}, "run_times": {"this_property": ["HSE06 single point (21 atoms, 18 k-points): 23 s on 16 vCPUs (Intel Xeon).", "HSE06 DFPT permittivity and Born charges with their ground state (21 atoms, 18 k-points, further k-points of its own for the field's response): 3.3 min on 16 vCPUs (Intel Xeon).", "Together these used 59 vCPU-minutes."]}}